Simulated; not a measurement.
{"formula": "BaMnP2O7", "space_group": "P2_1/c", "property": "band gap and magnetic moments under pressure", "method": {"name": "r²SCAN+U (U = 1.7 eV on Mn), from cells of slightly less and more volume with the shape and atoms relaxed, at 0 K", "program": "dft", "known_error": "In our tests of r²SCAN on nine mostly stiff crystals without moments, the gap's dE/d ln V was on average 1.0 eV from the measured one and its dE/dP 7 meV per GPa, though a soft crystal's error per GPa can be many times that, and those tests say nothing of a magnet's slopes."}, "notes": ["The remaining notes are on the crystal's structure and ground state.", "In our tests on oxides of divalent Mn or Ni, the gap in r²SCAN with a U was mostly too narrow, by up to 1.8 eV.", "r²SCAN+U can choose the wrong magnetic order, or give one to a crystal that really has none."], "caution": "Some of these results are doubtful; see the notes after them.", "structure": {"cell": {"a": 5.579, "b": 8.593, "c": 14.042, "beta": 112.97}, "sites": [["Ba", "4e", 0.0594, 0.1417, 0.2799], ["Mn", "4e", 0.4268, 0.1583, 0.6081], ["P", "4e", 0.2054, 0.693, 0.0184], ["P", "4e", 0.4138, 0.55, 0.6624], ["O", "4e", 0.0624, 0.1675, 0.4795], ["O", "4e", 0.2116, 0.6789, 0.9111], ["O", "4e", 0.2838, 0.6276, 0.5494], ["O", "4e", 0.2967, 0.0816, 0.796], ["O", "4e", 0.2898, 0.6254, 0.7312], ["O", "4e", 0.3431, 0.1211, 0.1479], ["O", "4e", 0.4132, 0.5925, 0.0985]], "relaxed_in": "r²SCAN+U (U = 1.7 eV on Mn)", "starting_structure": "a calculated one from the Materials Project"}, "values": {"gap_slope_with_pressure_meV_per_GPa": -14.7, "gap_slope_with_log_volume_eV": 0.87, "least_direct_gap_slope_with_log_volume_eV": 0.64, "log_moment_slope_with_log_volume": 0.02, "hydrostatic_bulk_modulus_GPa": 59.0}, "ground_state": {"method": "r²SCAN+U", "program": "dft", "energy_above_hull_meV_per_atom": 0, "band_gap_eV": 4.41, "magnetic_order": "antiferromagnetic"}, "notes_on_the_results": {"notes": ["With 2% less and more volume (steps of 0.02 in ln V), and the shape and atoms relaxed, in the same magnetic order, the pressure changes by +1.22 and −1.14 GPa, which is a bulk modulus of 59.0 GPa. Each 1% of volume changes a by 0.29%, b by 0.23% and c by 0.51%, and the angles too.", "The r²SCAN+U gap changes by −19 meV when squeezed and by +16 meV when stretched, so dE/d ln V is 0.87 eV and dE/dP is −14.7 meV per GPa.", "The least direct gap changes by −15 meV when squeezed and by +11 meV when stretched, so its dE/d ln V is 0.64 eV and its dE/dP is −10.9 meV per GPa.", "The integral of the spin density's size, which is 0.45 μB per atom, changes by −0.04% when squeezed and by +0.03% when stretched, so d ln m/d ln V is 0.02.", "A slope of under 1 eV in the volume is within the method's error, so even its sign is unsure."]}, "run_times": {"this_property": ["r²SCAN+U relaxation in a fixed cell, 9 runs (88 atoms, 36 k-points, spin-polarised): from 2.5 min (4 steps) to 4.3 min (7 steps) on 16 vCPUs (AMD EPYC), summing to 30 min.", "r²SCAN+U single point with band energies, 3 runs (88 atoms, 36 k-points, bands at 33 k-points, spin-polarised): 2.5 to 3.0 min each on 16 vCPUs (AMD EPYC), summing to 8.2 min.", "Together these used 10 vCPU-hours."]}}